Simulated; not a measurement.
{"formula": "RbBi2", "space_group": "Fd-3m", "property": "relaxed structure and ground state", "method": {"name": "PBE0", "program": "dft", "in_general": "The crystal is relaxed with density functional theory in a plane-wave PAW code, using PBE0, a hybrid functional with a quarter of exact exchange, with spin. DFT starts from a learned potential's guess (PET-MAD or PET-OMat) where that lies near the starting structure, and from the starting structure too where the guess goes far. A few collinear magnetic orders are tried wherever a moment survives, and the relaxation keeps the starting symmetry unless such an order lowers it. All this is at 0 K, for perfectly ordered crystals, without zero-point energy, spin–orbit coupling, a Hubbard U or long-range dispersion forces. Here r²SCAN relaxes each crystal first and searches its magnetic orders. PBE0 then relaxes it again on a coarser k-mesh, and its energy is corrected to the usual mesh by the change that r²SCAN shows between the two. In HSE06, where we tested it, that leaves an error of about 2 meV per atom in an insulator, and up to 20 in a metal. Where both functionals give a crystal no moments and a gap of over 0.15 eV, and r²SCAN shows that the coarser mesh displaces its structure, that is corrected in the same way."}, "notes": ["PBE0 began from r²SCAN's result, and ran on a coarser k-mesh. Its energy is corrected to the usual mesh by the change that r²SCAN shows between the two, which in a metal leaves it uncertain by 5 to 20 meV per atom."], "structure": {"origin_choice": 2, "cell": {"a": 9.634}, "sites": [["Rb", "8a", 0.125, 0.125, 0.125], ["Bi", "16d", 0.5, 0.5, 0.5]], "relaxed_in": "PBE0", "starting_structure": "a calculated one from the Materials Project", "before_relaxation": {"space_group": "Fd-3m", "origin_choice": 2, "cell": {"a": 9.603}, "sites": [["Rb", "8a", 0.125, 0.125, 0.125], ["Bi", "16d", 0.5, 0.5, 0.5]]}}, "values": {"volume_Å3_per_atom": 37.25, "density_g_per_cm3": 7.48, "formation_energy_eV_per_atom": -0.293, "band_gap_eV": 0.0, "magnetic_order": "none"}, "notes_on_the_results": {"notes": ["Relaxed RbBi₂: space group Fd-3m, 6 atoms in the primitive cell, 37.25 Å³ per atom, 7.48 g/cm³", "Neighbours: Rb has 12 Bi at 3.99 Å and 4 Rb at 4.17 Å. Bi has 6 Bi at 3.41 Å and 6 Rb at 3.99 Å.", "Formation energy: −0.293 eV per atom, from bcc Rb (space group Im-3m) and rhombohedral Bi (space group R-3m).", "Magnetism: no moments.", "r²SCAN had relaxed the crystal to 37.19 Å³ per atom.", "Band gap (PBE0): none, so it is a metal."]}, "run_times": {"this_calculation": ["r²SCAN single point, 5 runs (6 atoms): from 7 s (4×4×4 k-mesh, spin-polarised) to 12 s (6×6×6 k-mesh, spin-polarised, light settings) on 4 vCPUs, summing to 42 s.", "r²SCAN relaxation, 3 runs (6 atoms, 4 steps): from 6 s (432 k-points) to 11 s (6×6×6 k-mesh, spin-polarised) on 4 vCPUs (AMD EPYC), summing to 26 s.", "PBE0 relaxation (6 atoms, 4×4×4 k-mesh, 3 steps): 48 s on 16 vCPUs (AMD EPYC).", "Together these used 17 vCPU-minutes."]}}